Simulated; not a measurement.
{"formula": "VMo3Cr4", "space_group": "Pmmm", "property": "magnetocrystalline anisotropy and orbital moments", "method": {"name": "r²SCAN with spin–orbit coupling, in the projected form, by second variation, summed by tetrahedra", "program": "dft", "known_error": "On 20 ferromagnetic metals in our tests, given their measured structures and orders, it had the measured easy direction for 16 and the anisotropy constant within a factor of two for 10, but another order can reverse its sign. r²SCAN has no unique form for spins that can tilt. On 60 random magnets with small cells, in the DFT code but with smearing, older PAW data and coarser k-meshes, the spin–orbit part in its multicollinear form, which we trust less, differed from the projected form's by a median of 21%, and had the other sign for 6. In the projected form, second variation came within 10% of self-consistent runs for 56 of the 58 of those that had both."}, "notes": ["The anisotropy is for 0 K, and includes the dipolar energy. We haven't tested the orbital moments against measurements.", "The remaining notes are on the crystal's structure and ground state.", "r²SCAN puts the magnetic metals Cr, Fe and Co too low in energy beside many of their compounds, so one that has been made can seem unstable, most of all where that element is among its competing phases.", "r²SCAN can give a metal moments that are too large, or that the real one lacks, and can choose the wrong order."], "caution": "Some of these results are doubtful; see the notes after them.", "structure": {"cell": {"a": 2.997, "b": 4.24, "c": 8.464}, "sites": [["V", "1a", 0, 0, 0], ["Mo", "1c", 0, 0, 0.5], ["Mo", "2r", 0, 0.5, 0.2467], ["Cr", "1f", 0.5, 0.5, 0], ["Cr", "1h", 0.5, 0.5, 0.5], ["Cr", "2s", 0.5, 0, 0.2478]], "relaxed_in": "r²SCAN", "starting_structure": "a calculated one from the Alexandria database"}, "values": {"anisotropy_constant_MJ_per_m3": 0.047, "anisotropy_energy_meV_per_magnetic_atom": 0.0062, "easy_axis": "c", "hard_axis": "b", "direction_is_clear_of_the_k_point_error": false, "spin_magnetisation_T": 0.11, "orbital_moments_μB": {"spins along c": {"V": -0.02, "Mo1": -0.007, "Mo2": -0.008, "Cr1": -0.004, "Cr2": -0.002, "Cr3": -0.005}, "spins along a": {"V": -0.022, "Mo1": -0.008, "Mo2": -0.008, "Cr1": -0.004, "Cr2": -0.003, "Cr3": -0.004}}}, "ground_state": {"method": "r²SCAN", "program": "dft", "energy_above_hull_meV_per_atom": 160, "magnetic_order": "ferrimagnetic"}, "notes_on_the_results": {"notes": ["In the calculated order, spins are opposed in all of the Cr3–V pairs at 2.58 Å and in all of the Cr1–V pairs at 2.60 Å. An element's sites are numbered as they come in the structure. The real crystal's pattern can be another.", "Spin–orbit coupling is added to the collinear state by second variation. In r²SCAN the spin moments within atomic spheres are V −1.17, Mo1 −0.57, Mo2 −0.58, Cr1 1.26, Cr2 0.90, Cr3 1.10 μB. The magnetic atoms are taken to be those of V, Cr1, Cr2 and Cr3.", "The easiest direction comes out as c. Spins along a cost 0.0062 meV per magnetic atom more, and along b, the hardest, 0.0127. The barrier between the first two is K = 0.047 MJ/m³, to within about 0.033 from the k-points and how they are summed. K is too near its error, so which direction is easier isn't settled.", "In meV per magnetic atom, the energy along a less that along c is made of +0.0047 from spin–orbit coupling in second variation with smearing, +0.0018 from removing the smearing and −0.0002 from the dipolar fields between the atoms (without a sample's shape). Half the change in each element's spin–orbit energy is V +0.0031, Mo −0.0004, Cr +0.0015. That splits what two elements cause together equally between them, and would add up to the first part if second order were exact.", "Orbital moments are means over a site's atoms, projected on orthogonalised (Löwdin) atomic orbitals, in second variation, and positive where parallel to the atom's spin.", "The anisotropy field 2|K|/M would be 1.03 T and the hardness 2.14, but no field, magnetic hardness or energy product is given as a value, since K's sign isn't settled.", "The dipolar part is summed over the spin density of the run without spin–orbit coupling. It leaves out each atom's field on itself, taking an atom to be all the points that lie nearest to it.", "In its projected form, r²SCAN sees the spin density only along the direction that is being tested, so a tilt of the spins away from that direction has no exchange field.", "The finest k-mesh has 13,230 points. The directions' energies are summed on it by tetrahedra, which have no smearing but converge more slowly with the k-mesh. The density, the spin and orbital moments and the elements' shares have a Gaussian smearing of 0.1 eV. The PAW data and the cutoff, of 528 eV, are the defaults of the DFT code."]}, "run_times": {"this_property": ["r²SCAN single point (8 atoms, 490 k-points, spin-polarised): 59 s on 4 vCPUs (Intel Xeon).", "NumPy and SciPy, dipolar sum over the spin density: 6 s on 4 vCPUs (Intel Xeon).", "r²SCAN single point with force-theorem magnetic anisotropy, continued from the converged state, 2 runs (8 atoms, 490 k-points, spin-polarised): 9.2 min (3,920-point k-mesh for the non-self-consistent bands) and 24 min (13,230-point k-mesh for the non-self-consistent bands) on 4 vCPUs (Intel Xeon).", "Together these used 2.3 vCPU-hours."]}}